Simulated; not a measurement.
{"property": "adsorption energy", "adsorbate": "AlMeCl2", "adsorbate_name": "dichloro(methyl)aluminium", "adsorbate_formula": "CH3AlCl2", "surface": "Ru(0001), with a quarter layer of O in hcp hollows (2×2)", "series": ["Adsorption of the methylaluminium chlorides on Ru(0001), with a quarter layer of O in hcp hollows (2×2), changing the number of Cl", "Adsorption of compounds of Al on Ru(0001), with a quarter layer of O in hcp hollows (2×2), changing the ligands", "Adsorption of AlMeCl2 on the metals, nitrides and oxides that meet in selective deposition, changing the surface", "Adsorption of AlMeCl2 on Ru(0001), changing how the surface is ended"], "definition": "The energy of the slab with one adsorbate, less those of the relaxed clean slab and the free adsorbate, so that a negative one means binding. It has no zero-point, thermal or spin–orbit term.", "method": "Plane-wave PAW DFT, with a dipole correction and Gaussian smearing of 0.2 eV, extrapolated to none. r²SCAN+rVV10 relaxed the slabs at a cutoff of 570 eV with a shifted 2×2 mesh, and their energies are single points with a shifted 3×3 mesh. rev-vdW-DF2 and vdW-DF2 each relaxed the lowest structure and its references again, with no search of its own (so a looser form may be lower in it) and with the slab scaled to its own lattice, at 510 eV (570 for vdW-DF2). The free adsorbate is in a box, at Γ with 0.01 eV of smearing. The DFT code's cutoffs are the middle of a smooth edge, and its single points have its search for lower electronic states. The slab's runs have no spin.", "slab": "The slab was cut from the bulk crystal, with 4 atomic layers. The lowest 2 are held at the bulk's places. Its cell has 64 Ru and 4 O, and one adsorbate on one side, which is 0.99 per nm².", "search": "The learned potential PET-MAD with D3 and another learned potential proposed poses from 240 starts and 48 further moves. DFT took a few steps in 10 trials, and went on to relax 3. The search was for the whole molecule, and didn't look for its reactions, whose products may lie much lower. Starts were put in contact, so a barrier may lie between the gas and a structure here.", "known_errors": "This sort of face wasn't checked against measurements. On others r²SCAN+rVV10 mostly bound small adsorbates too strongly, with mean errors of 23% for atoms, radicals and CO on bare metals, 31% for other molecules there and 41% on bare conducting compounds. Against the RPA on its own structures, on Cu, Ru, Mo and TiN, r²SCAN+rVV10 bound molecules more strongly by 0.42 eV on average (44%, in 38 cases), and atoms and radicals by 0.45 eV (12%, in 17). rev-vdW-DF2 did so by 21% and 13%. In 70 random cases, two searches that were at least as thorough as this one differed by over 0.05 eV in five (by up to 1.2 eV, or about 50%), and in a sixth only one of them found a minimum with the molecule whole. So a lower structure is missed in a few per cent or more. In 25 cases, 1.3 to 2 times the area moved the energy by 0.02 eV on average (1%), and 0.19 at most. On ten metallic faces two more held layers moved CO's and O's energies by 0.06 eV on average (2%), and by 0.13 at most.", "notes": ["The energies count from a single molecule, but its vapour can be largely dimers or larger clusters, from which it would bind less strongly."], "adsorption_energy_eV": {"r²SCAN+rVV10": -2.49, "rev-vdW-DF2": -2.14, "vdW-DF2": -1.85}, "agreement": "The 3 functionals agree on the sign. They span 0.64 eV, or 26% of r²SCAN+rVV10's value.", "log10_of_the_desorption_rate_per_s": {"about": "Only an estimate, which takes the binding energy for the barrier. Its prefactor of 1e16 per second is assumed, and could be off by two or three powers of ten. Each 0.1 eV of error in the energy is about another, and r²SCAN+rVV10 mostly binds too strongly, so the true rate is probably higher, and may lie outside the range. A reaction may come first.", "150 °C": {"r²SCAN+rVV10": -14, "range_over_the_functionals": [-14, -6]}, "300 °C": {"r²SCAN+rVV10": -6, "range_over_the_functionals": [-6, 0]}}, "in_r²SCAN+rVV10": {"geometry": {"about": "A bond here is a distance within 0.4 Å of the sum of two covalent radii, or 0.3 Å with H.", "binding": "Its Al is bonded to 1 O of the surface; 2 of its Cl are each bonded to 1 Ru of the surface.", "bonds_to_the_surface": {"adsorbate Al (which had bonds to 1 C and 2 Cl) to surface O (which had bonds to 3 Ru)": {"ang": [1.77], "bond_index_ICOBI": [0.58]}, "adsorbate Cl (which had bonds to 1 Al) to surface Ru": {"ang": [2.64, 2.65], "bond_index_ICOBI": [0.21, 0.21]}}, "height_of_its_lowest_Cl_over_the_outermost_O_ang": 1.35, "its_most_changed_bonds_free_and_adsorbed_ang": {"Al–Cl": [[2.087, 2.266], [2.087, 2.266]], "C–H": [[1.09, 1.092], [1.093, 1.092], [1.092, 1.092]], "Al–C": [[1.923, 1.924]]}, "angles_free_and_adsorbed_deg": {"at its bonded Al": [[116.7, 121.2, 122.1], [110.8, 110.9, 121.1]]}, "largest_move_in_the_slab_but_for_H_ang": {"O": 0.16}, "shortest_distance_to_its_periodic_images_ang": 6.84}, "parts_of_the_energy_eV": {"straining_the_slab": 0.36, "straining_the_adsorbate": 0.84, "joining_the_two_in_those_shapes": -3.69}, "rVV10's_term_within_the_whole_eV": -0.53, "bader_charges_e": {"net_on_the_adsorbate's_atoms": 0.24, "at_its_closest_bonds_before_and_after": {"adsorbate Al (which had bonds to 1 C and 2 Cl)": [2.39, 2.44], "surface O (which had bonds to 3 Ru)": [-0.93, -1.3], "adsorbate Cl (which had bonds to 1 Al)": [-0.83, -0.74], "surface Ru": [-0.01, 0.08]}}, "dipole_of_the_free_adsorbate_debye": 2.0, "work_function_clean_and_covered_eV": [5.29, 4.97], "d_band_centre_of_the_clean_site_from_the_fermi_level_eV": {"Ru": -1.64}, "other_relaxed_structures": [{"binding": "Its Al is bonded to 1 O of the surface; 1 of its Cl is bonded to 1 Ru of the surface.", "closest_bonds": ["adsorbate Al (which had bonds to 1 C and 2 Cl) to surface O (which had bonds to 3 Ru), 1.80 Å", "adsorbate Cl (which had bonds to 1 Al) to surface Ru, 2.49 Å"], "energy_from_the_same_zero_eV": -2.47}, {"binding": "Its Al is bonded to 3 Ru of the surface; 2 of its Cl are each bonded to 1 Ru of the surface.", "closest_bonds": ["adsorbate Al (which had bonds to 1 C and 2 Cl) to surface Ru (which had 1 O among its neighbours), 2.59 Å", "adsorbate Cl (which had bonds to 1 Al) to surface Ru, 2.51 Å"], "energy_from_the_same_zero_eV": -1.98}], "structure": {"about": "In Å, from the slab's nearest atom, with z along the outward normal.", "cell_ang": [[10.788, 0.0, 0.0], [-5.394, 9.343, 0.0], [0.0, 0.0, 28.0]], "adsorbate": ["Al 0.00 0.81 1.57", "C 0.00 -0.12 3.26", "H -0.04 0.57 4.10", "H 0.90 -0.73 3.37", "H -0.87 -0.78 3.34", "Cl -1.98 1.87 1.24", "Cl 1.97 1.87 1.24"], "nearest_atoms_of_the_slab": ["O 0.00 0.00 0.00", "Ru -2.66 1.64 -1.31", "Ru 2.65 1.64 -1.31", "Ru 0.00 1.72 -1.36", "O -2.68 4.77 -0.16", "O 2.69 4.77 -0.16", "Ru 1.26 3.95 -1.28", "Ru -1.26 3.94 -1.28", "Ru -1.43 -0.76 -1.29", "Ru 1.43 -0.76 -1.29", "Ru -4.13 3.94 -1.27"]}}, "as_the_other_functionals_relaxed_it": {"rev-vdW-DF2": {"lattice_longer_by_percent": 0.5, "bond_from_its_Al_to_O_ang": 1.78}, "vdW-DF2": {"lattice_longer_by_percent": 3.6, "binding": "Its Al is bonded to 1 O of the surface; 1 of its Cl is bonded to 1 Ru of the surface.", "bond_from_its_Al_to_O_ang": 1.84}}, "orbital_levels_from_the_vacuum_eV": {"about": "An empty level within 1.2 eV of the vacuum is left out.", "r²SCAN+rVV10": {"free_adsorbate": {"highest_filled": -7.84, "lowest_empty": -1.33}}}, "runs_below": "They are those on the slab with its adsorbate, and any that ran out of memory. The references' had like inputs, and are left out with their warnings. The first steps were stopped after six on purpose, which the DFT code can call a failure.", "run_times": ["relaxations with a learned potential, and not DFT (75 atoms): 19 s on one shared H100.", "search for poses with the learned potential PET-MAD-S 1.6.0 and D3 (75 atoms): 706 s on 16 vCPUs (Intel Xeon).", "r²SCAN+rVV10 first steps from several poses in the DFT code, 3 runs (75 atoms): 490 to 1,710 s each on 8 vCPUs (AMD EPYC, Intel Xeon).", "r²SCAN+rVV10 relaxation (75 atoms): 123 s on 8 vCPUs (Intel Xeon).", "r²SCAN+rVV10 single point, 3 runs (75 atoms): 414 to 670 s each on 8 vCPUs (AMD EPYC).", "rev-vdW-DF2 relaxation (75 atoms): 200 s on 8 vCPUs (AMD EPYC).", "rev-vdW-DF2 single point (75 atoms): 137 s on 8 vCPUs (AMD EPYC).", "vdW-DF2 relaxation (75 atoms): 2,497 s on 8 vCPUs (Intel Xeon).", "vdW-DF2 single point (75 atoms): 305 s on 8 vCPUs (Intel Xeon)."]}